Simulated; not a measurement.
{"formula": "Mg2ZrPd", "space_group": "Cmcm", "property": "Bader charges", "method": {"name": "r²SCAN, with Bader's analysis of the density", "program": "our DFT code", "known_error": "In our tests on over 100 crystals, our DFT code's and VASP's mean charges of an element differed by 0.01 e in the median, and by about 0.3 e at most, in perchlorates, where our DFT code's match a calculation with all the electrons."}, "notes": ["A Bader charge is not an oxidation state: in a salt it's usually smaller, and in an alloy it also counts how the atoms share the space.", "Our own script averages the atoms' charges, and gives any maximum of the density on a bond between two like atoms of a non-metal or metalloid to those atoms.", "Electrons between the atoms, as in an electride, count as an atom's unless the density has a maximum there."], "caution": "Some of these results are doubtful; see the notes after them.", "values": {"mean_charges_e": {"Mg": null, "Zr": 0.82, "Pd": -3.18}, "mean_basin_volumes_Å3": {"Mg": 7.6, "Zr": 22.6, "Pd": 38.1}, "electrons_outside_the_atoms_per_formula_unit": null}, "structure": {"cell": {"a": 3.656, "b": 10.078, "c": 8.612}, "sites": [["Mg", "8f", 0, 0.1402, 0.0489], ["Zr", "4c", 0, 0.4431, 0.25], ["Pd", "4c", 0, 0.7431, 0.25]], "relaxed_in": "r²SCAN", "starting_structure": "a calculated one from the Alexandria database"}, "ground_state": {"method": "r²SCAN", "program": "our DFT code", "energy_above_hull_meV_per_atom": 79, "magnetic_order": "none"}, "notes_on_the_results": {"notes": ["The density has maxima away from the nuclei, whose 0.40 electrons per formula unit belong to no atom.", "Some are so faint that a small change of the density could remove them. Mg has +1.38 e with them and about +1.18 without, so its charge is not settled.", "The basins leave out 4% of the cell, where the density is under 0.001 electrons per bohr³ or belongs to no atom."]}, "run_times": {"this_property": ["Our DFT code, r²SCAN single point with Bader charges (8 atoms, 600 k-points): 26 s on 4 vCPUs (AMD EPYC)."]}}